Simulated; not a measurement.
{"formula": "KMgFe(PO4)2", "space_group": "P2_1/c", "property": "Bader charges", "method": {"name": "r²SCAN+U (U = 2.5 eV on Fe), with Bader's analysis of the density", "program": "our DFT code", "known_error": "In our tests on over 100 crystals, our DFT code's and VASP's mean charges of an element differed by 0.01 e in the median, and by about 0.3 e at most, in perchlorates, where our DFT code's match a calculation with all the electrons."}, "notes": ["Sites are numbered by element in the order of the structure's list, and are given only where an element's atoms differ by 0.05 e or more.", "A Bader charge is not an oxidation state: in a salt it's usually smaller, and in an alloy it also counts how the atoms share the space.", "Our own script averages the atoms' charges, and gives any maximum of the density on a bond between two like atoms of a non-metal or metalloid to those atoms.", "The remaining notes are on the crystal's structure and ground state.", "In our tests on oxides, the gap in r²SCAN with a U missed measured ones by 0.5 eV on average, and was about as often too wide as too narrow.", "r²SCAN+U can choose the wrong magnetic order, or give one to a crystal that really has none."], "structure": {"cell": {"a": 5.177, "b": 14.526, "c": 9.21, "beta": 104.98}, "sites": [["K", "4e", 0.1717, 0.1784, 0.321], ["Mg", "4e", 0.2414, 0.0487, 0.9667], ["Fe", "4e", 0.2277, 0.6283, 0.8837], ["P", "4e", 0.2566, 0.6728, 0.5371], ["P", "4e", 0.3086, 0.007, 0.6808], ["O", "4e", 0.0597, 0.0491, 0.7243], ["O", "4e", 0.0879, 0.5869, 0.4716], ["O", "4e", 0.1143, 0.7438, 0.9452], ["O", "4e", 0.2272, 0.581, 0.0898], ["O", "4e", 0.2376, 0.6896, 0.6987], ["O", "4e", 0.4166, 0.0781, 0.5875], ["O", "4e", 0.454, 0.166, 0.9701], ["O", "4e", 0.499, 0.0118, 0.1661]], "relaxed_in": "r²SCAN+U (U = 2.5 eV on Fe)", "starting_structure": "a calculated one from the Materials Project"}, "values": {"mean_charges_e": {"K": 0.9, "Mg": 1.78, "Fe": 2.0, "P": 3.88, "O": -1.56}, "charges_of_unlike_sites_e": {"O1": -1.53, "O2": -1.63, "O3": -1.49, "O4": -1.53, "O5": -1.51, "O6": -1.51, "O7": -1.61, "O8": -1.63}, "mean_basin_volumes_Å3": {"K": 20.3, "Mg": 4.7, "Fe": 8.6, "P": 2.8, "O": 15.9}}, "ground_state": {"method": "r²SCAN+U", "program": "our DFT code", "energy_above_hull_meV_per_atom": 0, "magnetic_order": "antiferromagnetic"}, "run_times": {"this_property": ["Our DFT code, r²SCAN+U single point with Bader charges (52 atoms, 56 k-points, spin-polarised): 2.9 min on 16 vCPUs (AMD EPYC)."]}}